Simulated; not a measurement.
{"formula": "V4NiAuC2", "space_group": "P-6m2", "property": "optical response and colour of a metal", "method": {"name": "r²SCAN", "program": "dft", "known_error": "In our tests on 21 metals, its reflectance near 633 nm missed the measured one by 4 percentage points in the median, but by 19 to 28 in copper, TiN and AuAl₂, and in an earlier test by 38 in VN."}, "notes": ["The spectrum is that of independent particles, without local fields or spin–orbit coupling. The free electrons' damping isn't calculated, but taken as 0.1 eV. The transitions between bands are smeared by 0.1 eV, and their lifetimes, which would smooth peaks and dips, are left out.", "A reflectance is a flat surface's at normal incidence, and the colour is that of its mirror reflection in daylight. They and ε are means over polarisations. The film is free-standing and has that mean ε, and the sunlight is AM1.5G. The sphere is far smaller than the wavelength, and a value for a range is a mean over photon energy.", "These are the figures of the magnetic order that is given, and can change much with that order. The plasma energy and colour can be far off if the moments are false.", "The lowest plasmon is taken as the first energy at which ε₁ rises through zero with an ε₂ under 2, or under 5 if that zero is sharp. The strongest peak of energy loss can lie far higher. Over 8 eV ε₁ often grazes zero, so the plasmon can be many eV wide, and another zero could have counted. Its energy hasn't been tested against measurement."], "caution": "The crystal's structure or ground state is in some doubt; see the notes after the results.", "structure": {"cell": {"a": 2.887, "c": 12.833}, "sites": [["V", "2g", 0, 0, 0.3234], ["V", "2h", "1/3", "2/3", 0.1509], ["Ni", "1a", 0, 0, 0], ["Au", "1d", "1/3", "2/3", 0.5], ["C", "2i", "2/3", "1/3", 0.238]], "relaxed_in": "r²SCAN", "starting_structure": "a calculated one from the Open Quantum Materials Database"}, "values": {"unscreened_plasma_energy_of_free_electrons_eV": 3.39, "least_unscreened_plasma_energy_over_polarisations_eV": 3.21, "polarisation_of_plasmon_and_onset": "none, as they are those of the mean ε", "lowest_plasmon_eV": 12.07, "interband_onset_eV": null, "reflectance_percent": {"450 nm": 57, "550 nm": 63, "633 nm": 60, "650 nm": 60}, "permittivity_at_633_nm": {"ε1": 1.4, "ε2": 33}, "interband_ε2": {"0.5 eV": 70, "0.75 eV": 47, "1 eV": 37, "1.25 eV": 39, "1.5 eV": 37, "2 eV": 34, "3 eV": 16, "5 eV": 9.5}, "colour_CIELAB": {"L*": 83, "a*": -1, "b*": 4, "C*": 4}, "sunlight_absorbed_by_an_opaque_piece_percent": 39, "daylight_through_a_10_nm_film_percent": 16, "width_of_hyperbolic_range_eV": 0.0, "absorption_of_a_small_sphere_in_water_um2_per_um3": {"400 to 700 nm": 12, "700 to 1350 nm": 3.7}, "mean_interband_ε2_from_800_to_2500_nm": 44}, "ground_state": {"method": "r²SCAN", "program": "dft", "energy_above_hull_meV_per_atom": 83, "magnetic_order": "ferromagnetic", "kind_of_order_is_decided_in_this_method": false}, "notes_on_the_results": {"notes": ["The free electrons' plasma energy is 3.39 eV (3.5 across c and 3.2 along c). The mean ε₁ first rises through zero at 0.80 eV, but with an ε₂ of 46 that is too damped to count as a plasmon. The lowest zero that is sharp, or has little loss, is the plasmon at 12.07 eV.", "Up to 8 eV, the mean ε₂ of the transitions between bands has a local peak of 14 at 4.0 eV. It is already over 1 at 0.3 eV, the lowest energy that is looked at, so no onset is given. A clear window, in which it stays under 1 just above the plasmon, is looked for only where the plasmon lies under 5 eV.", "At 633 nm, depending on the polarisation, it reflects 63% across c and 56% along c, a contrast of 7 points.", "Between 0.5 and 5 eV, a small sphere of it in water absorbs with its most prominent peak at 3.43 eV, where its cross-section for each volume is 34 μm² per μm³ and ε is −2.3 + 10i for the polarisation that absorbs most. By 5 eV that cross-section has risen further, to 53. The sphere's plasmon needs ε₁ near −3.5 and a small ε₂.", "From 3.80 eV to 5.38 eV, ε₁ is negative for one polarisation and positive for another, and that is the widest of several such stretches. But to count as hyperbolic it has to be larger in size than ε₂ in both, and no such range is 0.05 eV wide. Within that stretch it comes nearest at 5.13 eV, where ε is −2.0 + 8.1i across c and 2.9 + 12i along c.", "The remaining notes are on the crystal's structure and ground state.", "The magnetic order is undecided, since the lowest states are too close to rank with confidence. DFT often gives a metal weak moments that the real one lacks, so this one's may not be real."]}, "run_times": {"this_property": ["r²SCAN single point with independent-particle optics (8 atoms, 1,156 k-points, 107 bands, k·p interpolation between the k-points, spin-polarised): 2.2 min on 4 vCPUs (AMD EPYC)."]}}